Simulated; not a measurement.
{"formula": "V3Mo5", "space_group": "Im-3m", "property": "relaxed structure and formation energy", "method": {"name": "r²SCAN", "program": "dft", "known_error": "On alloys and other crystals with few anions or none in our tests, it missed measured formation enthalpies by 0.05 eV per atom and volumes by 1.5% on average. Its competing phases and elements may have used any of our builds. Put on one zero, their energies agreed within 0.13 meV per atom in nine of ten, but about one magnetic run in fifty ended in another state."}, "notes": ["A learned potential took the relaxation's first steps, and DFT finished it. No distortion of lower symmetry was looked for, except any that an order of spins or orbitals brings, so the crystal may be unstable against one.", "The hull is built from a list of measured and predicted phases of these elements, in the same method. Most of those were relaxed by a learned potential and then loosely by DFT, which in a few left the potential's cell as it was.", "In our tests the cohesive energies of 22 transition metals missed by 0.4 eV per atom on average, and a compound carries its elements' errors in proportion.", "The states at the Fermi level are averaged over about 0.1 eV.", "A label such as Mo1 counts that element's sites, in the structure's order.", "The formation energy is relative to bcc V and bcc Mo.", "Our list of phases has no other structure of this formula, so none was compared."], "values": {"formation_energy_eV_per_atom": -0.12, "energy_above_hull_meV_per_atom": 15, "cohesive_energy_eV_per_atom": 5.39, "band_gap_eV": 0.0, "states_at_fermi_level_per_eV_per_atom": 0.51, "unenhanced_sommerfeld_coefficient_mJ_per_K2_per_mol_of_atoms": 1.21, "density_g_per_cm3": 8.97, "volume_Å3_per_atom": 14.63, "magnetic_order": "none", "dimensions_of_bonding": 3, "is_polar": false, "nearest_neighbours_Å": {"Mo–Mo": 2.67, "V–Mo": 2.67}, "neighbours": {"V": "10 Mo (8 at 2.67 and 2 at 3.08 Å) and 4 V at 3.08 Å", "Mo1": "8 Mo at 2.67 Å and 6 V at 3.08 Å", "Mo2": "6 V at 2.67 Å and 8 Mo (2 at 2.67 and 6 at 3.08 Å)"}, "lowest_mixture_of_other_formulas": [{"formula": "V2Mo3", "space_group": "R-3m", "share_of_atoms": 0.625, "formation_energy_eV_per_atom": -0.137, "structure_is_from": "Alexandria"}, {"formula": "VMo2", "space_group": "I4/mmm", "share_of_atoms": 0.375, "formation_energy_eV_per_atom": -0.131, "structure_is_from": "Alexandria"}], "energy_above_that_mixture_meV_per_atom": 15}, "structure": {"cell": {"a": 6.163}, "sites": [["V", "6b", 0, 0.5, 0.5], ["Mo", "2a", 0, 0, 0], ["Mo", "8c", 0.25, 0.25, 0.25]], "relaxed_in": "r²SCAN", "before_relaxation": {"source": "a calculated one from the Alexandria database", "space_group": "Im-3m", "cell": {"a": 6.2}, "sites": [["V", "6b", 0, 0.5, 0.5], ["Mo", "2a", 0, 0, 0], ["Mo", "8c", 0.25, 0.25, 0.25]]}}, "notes_on_the_results": {"notes": ["The relaxed crystal is itself among the listed phases, one from Alexandria.", "No lower state came from starting with parallel spins."]}, "run_times": {"relaxation_and_ground_state": ["The learned potential PET-OMat, first guess at the structure, which DFT may not use (8 atoms): 15 s on 4 vCPUs (AMD EPYC).", "r²SCAN single point, 5 runs (8 atoms): from 7 s (7×7×7 k-mesh, light settings) to 13 s (7×7×7 k-mesh, spin-polarised, light settings) on 4 vCPUs (Intel Xeon), summing to 49 s.", "r²SCAN relaxation (8 atoms, 7×7×7 k-mesh, 5 steps): 12 s on 4 vCPUs (Intel Xeon).", "r²SCAN single point with band energies (8 atoms, 8×8×8 k-mesh, bands at 72 k-points): 20 s on 4 vCPUs (Intel Xeon).", "Together these used 6.4 vCPU-minutes."]}}